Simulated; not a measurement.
{"title": "HF breaking the Si–Si back bond of (*Ge)(*GeH)(*Si)SiH, on Si₀.₅Ge₀.₅(100)-(2×1), with one H on each dimer atom, at site 2", "sort": "cleavage of a back bond", "process": "chemical etching, by neutral molecules or atoms in a vacuum, with no ions, light or solvent", "equation": "(*Ge)(*GeH)(*Si)SiH + HF(g) → (*Ge)(*GeH)SiHF + *SiH", "notation": "A star marks an atom that is bound to the rest of the solid, a dot a dangling bond, and (g) one molecule or atom in the gas.", "surface": "Si₀.₅Ge₀.₅(100)-(2×1), with one H on each dimer atom.", "molecules": ["HF, hydrogen fluoride"], "series": [{"series": "A molecule breaks one of a surface atom's bonds (the proton's relay: none; the surface: Si₀.₅Ge₀.₅(100)-(2×1), with one H on each dimer atom; the site: 2; the bond: to *Si (a back bond); the atom's end groups: H; the atom's bonds to the solid: 3)", "what_changes": "the etchant", "here": "HF"}, {"series": "A molecule breaks one of a surface atom's bonds (the etchant: HF; the proton's relay: none; the surface: Si₀.₅Ge₀.₅(100)-(2×1), with one H on each dimer atom; the site: 2; the atom's end groups: H; the atom's bonds to the solid: 3; the kind of bond: one to the solid)", "what_changes": "the bond", "here": "to *Si (a back bond)"}, {"series": "A molecule breaks one of a surface atom's bonds (the etchant: HF; the proton's relay: none; the surface: Si₀.₅Ge₀.₅(100)-(2×1), with one H on each dimer atom; the site: 2; the bond: to *Si (a back bond); the atom's bonds to the solid: 3)", "what_changes": "the atom's end groups", "here": "H"}, {"series": "A molecule breaks one of a surface atom's bonds (the etchant: HF; the proton's relay: none; the atom's end groups: H; the atom's bonds to the solid: 3; the kind of bond: one to the solid)", "what_changes": "the surface and its site, and where an atom has unlike bonds the one that breaks", "here": "Si₀.₅Ge₀.₅(100)-(2×1), with one H on each dimer atom; site 2; (*Ge)(*GeH)(*Si)SiH; bond to *Si (a back bond)"}], "method": {"slab": "The slab was cut from the bulk crystal, with 7 atomic layers and an H-capped back. The lowest 2 layers and their H are held. For this record DFT relaxed all but the 32 held atoms of the slab's 80 (Ge₂₈Si₂₈H₂₄), in a periodic cell of 11.07 by 11.07 Å at 90° (1.22 nm²) that is 25 Å high. The cell's sides and the held atoms' places were set beforehand, with our DFT code, another plane-wave PAW code.", "dft": "Plane-wave PAW DFT in VASP 6.6.1, with a cutoff of 500 eV, a 2×2 mesh of k-points shifted from Γ by 0.5 and 0.5 of a step, Gaussian smearing of 0.01 eV and a dipole correction. Each gas is one molecule in a box, at the same cutoff. The PAW datasets are VASP's F_GW_new, Ge_GW, H_GW and Si, whose projectors are applied in real space on slabs. Structures were converged on r²SCAN+rVV10's own forces, to 0.03 eV/Å unless a doubt says otherwise, by our optimiser, in which a learned potential only chooses the next point. A few later relaxations took BFGS steps instead. Each energy is then a single point from a fresh start, with its total moment held at a whole number. Where a closed shell on a slab had orbitals that polarise easily, or a narrow gap, a start with opposed moments was tried too, and a triplet if that won, if the gap was narrow or, in r²SCAN+rVV10, if one atom had filled and empty levels close together. A molecule with a small gap was tried at other total moments. Other methods began from r²SCAN+rVV10's moments, and on a slab kept an open shell's total. The lowest state is given, and that search can miss a lower one. The values in HSE06-D3(BJ), rev-vdW-DF2 and RPBE are such single points on r²SCAN+rVV10's structures, and not those methods' own minima or saddles. RPBE has no dispersion term, so can put a state that dispersion binds, as it does a large adsorbed molecule, far too high. Short launches in RPBE start each run, seed its spins, and print the charges of r²SCAN+rVV10's orbitals, which they then hold still. Their energies and forces, of which VASP can warn, aren't used. HSE06's exact exchange is on VASP's coarser grid (PRECFOCK = Fast), which by an estimate puts about 1% of such cases off by 0.02 to 0.05 eV, or over 10% of a small value.", "search": "Paths were searched with the potential PET-MAD (PET-MAD-S 1.6, learned from r²SCAN without spin), with D3(BJ) added. From 1 choice of reacting atoms it relaxed 102 poses with the bonds half made, tried to climb from 8 of them to saddles, and drove the bonds from 10 other starts, and found 17 paths, repeats included. 3 of the lowest paths were then tried in DFT. The record gives one that runs downhill from the gas if there is one, and otherwise the lowest, preferring those without side reactions. Each saddle has a negative curvature in DFT, and was followed down on both sides. A lower path, or another reaction altogether, may exist. Any barrier between the gas and the path's start wasn't searched for in DFT. Beside those counts, a second search from 27 new starts, with another learned potential, offered DFT two further paths. The lowest product was also sought by a second search, from new starts.", "clusters": "A value “on a cluster” is the slab's in HSE06-D3(BJ), plus the named method's less HSE06-D3(BJ)'s on H17FGe4Si5, which is cut from each structure around the reacting atoms, with H on its 12 cut bonds. A gas is its own cluster. Those runs are PySCF's, all-electron and scalar-relativistic (X2C), with density fitting and no counterpoise correction. The functionals are in x2c-TZVPPall with added diffuse functions, and the VV10 and rVV10 terms are evaluated on densities that were converged without them. Whatever the cluster leaves out, such as most of a molecule's binding by dispersion, stays the hybrid's. As a test of the cut, the change from r²SCAN+rVV10 to HSE06-D3(BJ) in the barrier differs by 0.00 eV between cluster and slab, or 0% of that value. In six steps of deposition, ωB97M-V's values on a cluster lay a mean 0.07 eV (6%) from its values on the whole slab in our DFT code, mostly binding more, and 0.19 eV (25%) for one adsorption.", "zero_point_terms": "They are harmonic, from the vibrations of 12 atoms at and around the reacting bonds, with all the others held. DFT's are from central differences of 0.03 Å, which soften the turning of an X–H, so that a free H₂'s or HF's reads up to about 200i cm⁻¹. "}, "known_errors": ["Where 17 saddles from the same search were set against experiments, mostly for small molecules on silicon and metals, r²SCAN+rVV10's energy from the gas was off by 0.38 eV on average (70% of their mean size), and too low in 16. Against seven measured activation energies of eliminations from silanes, halodisilanes and germanes in the gas, r²SCAN+rVV10 with zero-point terms was off by 0.18 eV on average (8%), and missed our mark on the changes between like reactions (0.28 eV off, or about 100% of their mean size). On those molecules ωB97M-V (7%) and CCSD(T) (5%) met our marks. The highest step of one atom's removal didn't predict the measured activation energies of eight whole etches of Si and SiO₂, and missed our mark. Three of those, all by halogens or their atoms, had a stage for which no path to a stable product was found, and the other five were off by 0.8 eV on average (about 80%). These checks, and any counts of repeated searches, are from calculations in our DFT code, another code. The quickest 26 of 28 steps that were searched afresh in both codes had the same sort of outcome, though in one a search found only a part of the path. Their r²SCAN+rVV10 barriers and other energies differed by a mean 0.018 eV (under 2%), and by at most 0.05 eV but for two reaction energies (0.13 and 0.28 eV), whose searches probably found different products. The other 2 weren't compared.", "In a random 44 steps with a whole barrier, a harder search from another seed moved that by a mean 0.04 eV (3%), and lowered no highest saddle by over 0.05 eV, but in two it found only a barrier 0.3 or 0.5 eV (5 or 48%) higher. Of eight with a partial or stray path, it lowered one by 1.05 eV (75% of those barriers' mean). Of 11 with no barrier, it gave a saddle in one. ", "Energies are electronic ones, extrapolated to no smearing, with no zero-point, thermal or entropy terms and no spin–orbit coupling. They hold for this slab and coverage, and the slab's size wasn't varied for this case."], "doubts": ["The alloy is one random arrangement, with each layer half Ge and every dimer Si–Ge, whereas Ge gathers at a real face."], "reacting_bonds": {"mechanism_searched": "The reacting Si atom gains F, and the Si atom from which it parts gains H.", "site_and_mechanism": "directly", "bonds_to_form": ["Si49–F81", "Si42–H82"], "bonds_to_break": ["F81–H82", "Si49–Si42"]}, "outcome": "One saddle was found on the path.", "values": [{"quantity": "barrier", "definition": "The energy of the saddle less that of the path's start.", "eV": {"r²SCAN+rVV10": 1.61, "HSE06-D3(BJ)": 1.79, "rev-vdW-DF2": 1.5, "RPBE": 1.66, "ωB97M-V on a cluster": 1.83}, "agreement": "The slab's 3 methods with dispersion span 0.29 eV, or 18% of r²SCAN+rVV10's value.", "zero_point_term_to_add_eV": {"r²SCAN+rVV10": -0.13}}, {"quantity": "saddle's energy from the gas", "definition": "The energy of the saddle less that of the reactants apart. It's negative where the saddle lies below the gas's level.", "eV": {"r²SCAN+rVV10": 1.37, "HSE06-D3(BJ)": 1.6, "rev-vdW-DF2": 1.29, "RPBE": 1.69, "ωB97M-V on a cluster": 1.64}, "agreement": "The slab's 3 methods with dispersion agree on the sign, and span 0.31 eV, or 23% of r²SCAN+rVV10's value. RPBE, without dispersion, has the same sign as r²SCAN+rVV10.", "zero_point_term_to_add_eV": {"r²SCAN+rVV10": -0.08}}, {"quantity": "reverse barrier", "definition": "The energy of the saddle less that of the path's end.", "eV": {"r²SCAN+rVV10": 1.99, "HSE06-D3(BJ)": 2.04, "rev-vdW-DF2": 1.82, "RPBE": 1.92, "ωB97M-V on a cluster": 2.3}, "agreement": "The slab's 3 methods with dispersion span 0.22 eV, or 11% of r²SCAN+rVV10's value.", "zero_point_term_to_add_eV": {"r²SCAN+rVV10": -0.11}}, {"quantity": "largest rise", "definition": "Each method's own largest rise from one state to a later one, between the reactants and the products, among the states that it calculated. In r²SCAN+rVV10 it's from the path's start to the saddle.", "eV": {"r²SCAN+rVV10": 1.61, "HSE06-D3(BJ)": 1.79, "rev-vdW-DF2": 1.5, "RPBE": 1.69, "ωB97M-V on a cluster": 1.83}, "agreement": "The slab's 3 methods with dispersion span 0.29 eV, or 18% of r²SCAN+rVV10's value.", "zero_point_term_to_add_eV": {"r²SCAN+rVV10": -0.13}}, {"quantity": "adsorption energy", "definition": "The energy of the path's start less that of the reactants apart. It's negative where the gas binds, before it reacts. Only places near the reacting sites were searched.", "eV": {"r²SCAN+rVV10": -0.24, "HSE06-D3(BJ)": -0.19, "rev-vdW-DF2": -0.2, "RPBE": 0.03, "ωB97M-V on a cluster": -0.19}, "agreement": "The slab's 3 methods with dispersion agree on the sign, and span 0.05 eV, or 21% of r²SCAN+rVV10's value.", "zero_point_term_to_add_eV": {"r²SCAN+rVV10": 0.05}}, {"quantity": "reaction energy", "definition": "The energy of the path's end less that of the reactants apart. It's negative where the step releases energy. The product is the minimum in which this path ends, and may not be the lowest.", "eV": {"r²SCAN+rVV10": -0.62, "HSE06-D3(BJ)": -0.44, "rev-vdW-DF2": -0.53, "RPBE": -0.23, "ωB97M-V on a cluster": -0.65}, "agreement": "The slab's 3 methods with dispersion agree on the sign, and span 0.18 eV, or 29% of r²SCAN+rVV10's value. RPBE, without dispersion, has the same sign as r²SCAN+rVV10.", "zero_point_term_to_add_eV": {"r²SCAN+rVV10": 0.03}}, {"quantity": "reaction energy to the lowest product found", "definition": "The same equation's energy, to the lowest product found, which was built from another form of it by exchanging the places of unlike groups on one or two atoms, and relaxed by DFT. No path to that product was calculated. This case's series take this value. Its route or site: directly. In it Si42 is bonded to H82, Si37, Si34 and Ge50; Si49 is bonded to H73, F81, Ge52 and Ge41; F81 is bonded to Si49; H82 is bonded to Si42.", "eV": {"r²SCAN+rVV10": -0.74, "HSE06-D3(BJ)": -0.55, "rev-vdW-DF2": -0.65, "RPBE": -0.32}, "agreement": "The slab's 3 methods with dispersion agree on the sign, and span 0.19 eV, or 26% of r²SCAN+rVV10's value. RPBE, without dispersion, has the same sign as r²SCAN+rVV10."}], "rate_constants": {"about": "log₁₀ of rates in s⁻¹ over one saddle at one site, by harmonic transition-state theory. Each takes its method's energies, and r²SCAN+rVV10's quantum vibrations of the atoms that the zero-point terms cover, with those under 50 cm⁻¹ raised to that. The spread is that of the methods with dispersion. It isn't the whole error, since tunnelling, other paths, anharmonic motion and the other atoms' entropy are left out. None is given where a barrier is too low for the theory, or from a molecule that the method binds by under 3kT. They haven't been checked against measurements, and aren't rates of growth or etching.", "tables": [{"of": "From the gas over the saddle. It's for a free site and an ideal gas at 1 Torr, and holds while adsorbed molecules mostly desorb again. None is given where they would mostly fill the site.", "rates": [{"celsius": 25, "log10_per_second": {"r²SCAN+rVV10": -18.5, "HSE06-D3(BJ)": -22.4, "rev-vdW-DF2": -17.1, "RPBE": -23.9, "ωB97M-V on a cluster": -23.0}, "spread_in_decades": 5.9}, {"celsius": 250, "log10_per_second": {"r²SCAN+rVV10": -9.1, "HSE06-D3(BJ)": -11.4, "rev-vdW-DF2": -8.4, "RPBE": -12.2, "ωB97M-V on a cluster": -11.8}, "spread_in_decades": 3.4}, {"celsius": 600, "log10_per_second": {"r²SCAN+rVV10": -4.0, "HSE06-D3(BJ)": -5.4, "rev-vdW-DF2": -3.6, "RPBE": -5.9, "ωB97M-V on a cluster": -5.6}, "spread_in_decades": 2.0}]}, {"of": "From the path's start over the saddle. The molecule can desorb instead, so this doesn't rank gases by how readily they react.", "rates": [{"celsius": 25, "log10_per_second": {"r²SCAN+rVV10": -12.9, "HSE06-D3(BJ)": -16.1, "rev-vdW-DF2": -11.0, "RPBE": null, "ωB97M-V on a cluster": -16.8}, "spread_in_decades": 5.8}, {"celsius": 250, "log10_per_second": {"r²SCAN+rVV10": -2.2, "HSE06-D3(BJ)": -4.0, "rev-vdW-DF2": -1.1, "RPBE": null, "ωB97M-V on a cluster": -4.4}, "spread_in_decades": 3.3}]}, {"of": "Backwards from the path's end over the saddle.", "rates": [{"celsius": 25, "log10_per_second": {"r²SCAN+rVV10": -19.1, "HSE06-D3(BJ)": -19.9, "rev-vdW-DF2": -16.3, "RPBE": -18.0, "ωB97M-V on a cluster": -24.3}, "spread_in_decades": 8.0}, {"celsius": 250, "log10_per_second": {"r²SCAN+rVV10": -5.2, "HSE06-D3(BJ)": -5.7, "rev-vdW-DF2": -3.6, "RPBE": -4.6, "ωB97M-V on a cluster": -8.2}, "spread_in_decades": 4.6}, {"celsius": 600, "log10_per_second": {"r²SCAN+rVV10": 2.2, "HSE06-D3(BJ)": 1.9, "rev-vdW-DF2": 3.2, "RPBE": 2.6, "ωB97M-V on a cluster": 0.4}, "spread_in_decades": 2.8}]}]}, "states": {"about": "All of these are r²SCAN+rVV10's, unless a key names another method. An atom's number is its place in the cell, and a bonded neighbour is any atom within about 1.3 times the sum of the covalent radii, which at a saddle can be a mere contact. Energies count from the surface before the step, with any arriving gas far away. An imaginary wavenumber is from DFT's curvature along a direction that the optimiser's model gave, so its size is roughly a lower limit. Stiff vibrations are the harmonic ones above 1300 cm⁻¹, of the atoms around the reacting bonds alone. A slab's gap and edges are those of the whole thin slab at its k-points, surface states and underside included, so they aren't the material's own. Those points omit Γ, so they can overstate even the slab's gap, and serve only to compare states. Where a molecule has no bound empty level, its LUMO is a state of its box. The dipole is the whole cell's, and is positive where its positive end is on top. Bader's charges are left out where their basins were doubtful, and on a slab with covalent bonds between like atoms, where their signs can mislead. Hirshfeld's are on another scale, and are usually several times smaller. ", "in_order": [{"state": "the surface before the step", "is": "a minimum", "lengths_Å": {"Si49–Si42": 2.36}, "stiff_vibrations_per_cm": [2078, 2085, 2156], "bonded_neighbours_Å": {"Si42": "Si37 2.36, Si49 2.36, Si34 2.39, Ge50 2.41", "Si49": "H73 1.49, Si42 2.36, Ge41 2.40, Ge52 2.45"}, "hirshfeld_charges_e": {"Si42": 0.0, "Si49": 0.08}, "gap_eV": {"r²SCAN+rVV10": 1.68, "HSE06-D3(BJ)": 2.07}, "band_edges_from_the_vacuum_eV": {"r²SCAN+rVV10": {"highest_filled": -5.06, "lowest_empty": -3.38}, "HSE06-D3(BJ)": {"highest_filled": -5.27, "lowest_empty": -3.2}}, "dipole_e_Å": 0.01}, {"state": "the arriving gas", "is": "a molecule of HF", "lengths_Å": {"F81–H82": 0.92}, "stiff_vibrations_per_cm": [4055], "bonded_neighbours_Å": {"F81": "H82 0.92", "H82": "F81 0.92"}, "hirshfeld_charges_e": {"F81": -0.22, "H82": 0.22}, "homo_lumo_gap_eV": {"r²SCAN+rVV10": 9.72, "HSE06-D3(BJ)": 10.73}}, {"state": "the path's start", "is": "a minimum", "energy_eV": -0.24, "lengths_Å": {"Si49–F81": 3.63, "Si42–H82": 3.14, "F81–H82": 0.93, "Si49–Si42": 2.36}, "stiff_vibrations_per_cm": [1972, 2079, 2170, 3776], "bonded_neighbours_Å": {"Si42": "Si37 2.36, Si49 2.36, Si34 2.39, Ge50 2.41", "Si49": "H73 1.49, Si42 2.36, Ge41 2.40, Ge52 2.45", "F81": "H82 0.93", "H82": "F81 0.93"}, "hirshfeld_charges_e": {"Si42": 0.0, "Si49": 0.08, "F81": -0.18, "H82": 0.15}, "gap_eV": {"r²SCAN+rVV10": 1.68, "HSE06-D3(BJ)": 2.07}, "dipole_e_Å": -0.02}, {"state": "the saddle", "is": "a saddle", "energy_eV": 1.37, "lengths_Å": {"Si49–F81": 2.01, "Si42–H82": 1.69, "F81–H82": 1.33, "Si49–Si42": 2.67}, "angles_deg": {"H82–F81–Si49": 59, "Si42–Si49–F81": 79, "F81–H82–Si42": 176, "Si49–Si42–H82": 40}, "imaginary_wavenumber_per_cm": 843, "stiff_vibrations_per_cm": [1361, 2051, 2097, 2174], "bonded_neighbours_Å": {"Si42": "H82 1.69, Si37 2.36, Si34 2.40, Si49 2.67, Ge50 2.40", "Si49": "H73 1.49, H82 1.75, F81 2.01, Ge41 2.38, Ge52 2.52, Si42 2.67", "F81": "Si49 2.01", "H82": "Si42 1.69, Si49 1.75"}, "hirshfeld_charges_e": {"Si42": 0.04, "Si49": 0.17, "F81": -0.2, "H82": 0.01}, "gap_eV": {"r²SCAN+rVV10": 1.69, "HSE06-D3(BJ)": 2.09}, "dipole_e_Å": -0.08}, {"state": "the path's end", "is": "a minimum", "energy_eV": -0.62, "lengths_Å": {"Si49–F81": 1.61, "Si42–H82": 1.48, "F81–H82": 2.28, "Si49–Si42": 3.68}, "stiff_vibrations_per_cm": [2069, 2106, 2139, 2193], "bonded_neighbours_Å": {"Si42": "H82 1.48, Si37 2.34, Si34 2.35, Ge50 2.40", "Si49": "H73 1.49, F81 1.61, Ge52 2.42, Ge41 2.44", "F81": "Si49 1.61", "H82": "Si42 1.48"}, "hirshfeld_charges_e": {"Si42": 0.06, "Si49": 0.26, "F81": -0.19, "H82": -0.09}, "gap_eV": {"r²SCAN+rVV10": 1.75, "HSE06-D3(BJ)": 2.15}, "dipole_e_Å": -0.1}]}, "structures": {"about": "Positions in Å of the reacting groups and the atoms that hold them, with the vacuum along +z. The minima and saddles are r²SCAN+rVV10's. The slab is periodic in its plane, so two bonded atoms may be printed a cell apart.", "the path's start": "Si34 5.53 8.31 12.66; Si37 8.28 5.54 12.36; Ge41 4.22 4.08 13.96; Si42 6.98 6.83 13.85; Si49 6.07 5.08 15.13; Ge50 8.81 7.77 15.10; Ge52 7.77 3.32 15.17; H73 5.73 5.48 16.52; F81 5.65 8.38 16.58; H82 6.57 8.25 16.62", "the saddle": "Si34 5.55 8.34 12.62; Si37 8.27 5.50 12.38; Ge41 4.19 4.01 13.94; Si42 7.06 6.91 13.82; Si49 5.83 5.06 15.30; Ge50 8.84 7.80 15.16; Ge52 7.73 3.41 15.16; H73 5.80 5.07 16.79; F81 4.56 6.62 15.49; H82 5.69 6.74 14.79", "the path's end": "Si34 5.54 8.38 12.57; Si37 8.26 5.54 12.36; Ge41 4.24 4.02 14.11; Si42 7.02 6.97 13.73; Si49 5.86 4.25 15.92; Ge50 8.77 7.80 15.14; Ge52 7.90 3.13 15.26; H73 5.31 3.32 16.95; F81 6.03 5.63 16.73; H82 6.10 6.10 14.50"}, "run_times": ["search for the step's paths with the learned potential PET-MAD and D3(BJ) (82 atoms): 422 s on 16 vCPUs (AMD EPYC).", "starts for a second search with the learned potential PET-MAD and D3(BJ) (82 atoms): 206 s on 8 vCPUs (AMD EPYC).", "searches for saddles and their ends with a learned potential, and not DFT (82 atoms): 16 s on one shared H100.", "single points on a second search's paths with the learned potential PET-MAD and D3(BJ) (82 atoms): 38 s on 4 vCPUs (Intel Xeon).", "search for the lowest product with the learned potential PET-MAD and D3(BJ) (82 atoms): 202 s on 16 vCPUs (AMD EPYC).", "first guesses at the step's saddles with the learned potential PET-MAD and D3(BJ) (82 atoms): 304 s on 16 vCPUs (AMD EPYC).", "relaxations with a learned potential, and not DFT (82 atoms): 29 s on one shared H100.", "checks of the proposed structures with the learned potential PET-MAD and D3(BJ) (82 atoms): 14 s on 8 vCPUs (Intel Xeon).", "single points of a molecule or a capped cluster in HSE06-D3(BJ), ωB97M-V, r²SCAN+rVV10, in a triple-zeta basis, in PySCF, 4 runs (25 to 27 atoms): 229 to 410 s each on 16 vCPUs (AMD EPYC).", "single points of a molecule or a capped cluster in HSE06-D3(BJ), ωB97M-V, r²SCAN+rVV10, in a triple-zeta basis, in PySCF (2 atoms): 10 s on 8 vCPUs (AMD EPYC)."]}